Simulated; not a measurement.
{"formula": "K2LiZnF6", "space_group": "Fm-3m", "property": "electric field gradients and quadrupole couplings", "method": {"name": "r²SCAN", "program": "dft", "known_error": "In our tests on 74 crystals, none a known magnet or with a U, 83 quadrupole couplings lay typically 10% from the measured ones, but small ones can be far off, and in four salts with nearly degenerate d orbitals Fe's Mössbauer splittings were mostly 1.6 to 3 times too large."}, "notes": ["The gradients are for atoms at rest. Vzz is the tensor's principal value of largest size.", "The gradients are those of the magnetic state, whose order, uneven filling of the orbitals or slight distortion can give a site a gradient or an asymmetry that the structure's symmetry forbids. Where it makes a site's atoms differ, the largest is given.", "The remaining notes are on the crystal's structure and ground state.", "Without a U, r²SCAN can turn an insulating oxide or halide with moments into a metal.", "r²SCAN can give a metal moments that are too large, or that the real one lacks, and can choose the wrong order."], "caution": "The crystal's structure or ground state is in some doubt; see the notes after the results.", "values": {"sites": {"K": {"Vzz_1e21_V_per_m2": 0.0}, "Li": {"Vzz_1e21_V_per_m2": 0.0}, "Zn": {"Vzz_1e21_V_per_m2": 0.0}, "F": {"Vzz_1e21_V_per_m2": 13.1, "asymmetry": 0.0, "Vzz_axis": "along ⟨100⟩ (along its bonds to Li and Zn)"}}}, "structure": {"cell": {"a": 7.944}, "sites": [["K", "8c", 0.25, 0.25, 0.25], ["Li", "4a", 0, 0, 0], ["Zn", "4b", 0.5, 0.5, 0.5], ["F", "24e", 0.2557, 0, 0]], "relaxed_in": "r²SCAN", "starting_structure": "a calculated one from the Alexandria database"}, "ground_state": {"method": "r²SCAN", "program": "dft", "energy_above_hull_meV_per_atom": 0, "magnetic_order": "ferromagnetic"}, "notes_on_the_results": {"notes": ["Among the atoms of F, Vzz lies along 3 different directions.", "By Löwdin's projections, F's p orbital along the axis of Vzz holds 1.79 electrons, and the two across it 1.97 each on average. These counts move charge from anions to cations, so they compare only between sites with like neighbours, and to about 0.03 electron. In our tests an imbalance of under 0.2 electron followed the gradient poorly.", "The remaining notes are on the crystal's structure and ground state.", "The Zn ions lie on a symmetry axis and, by a rough count from the net moment, may have their d level partly filled. Uniform strains that split it led to no clearly lower state, but no run started from a Jahn–Teller distortion that alternates from ion to ion. So r²SCAN could have missed a gap that needs such a distortion, or an order of the orbitals or charges."]}, "run_times": {"this_property": ["r²SCAN single point with electric field gradients, 2 runs (10 atoms, spin-polarised): 11 s (15×15×15 k-mesh) and 18 s (12×12×12 k-mesh) on 16 vCPUs.", "r²SCAN single point (10 atoms, 1,024 k-points, spin-polarised): 42 s on 4 vCPUs (Intel Xeon).", "Together these used 11 vCPU-minutes."]}}